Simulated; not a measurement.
{"formula": "Sc2AgAl2", "space_group": "P4/mbm", "property": "optical response and colour of a metal", "method": {"name": "r²SCAN", "program": "dft", "known_error": "In our tests on 21 metals, its reflectance near 633 nm missed the measured one by 4 percentage points in the median, but by 19 to 28 in copper, TiN and AuAl₂, and in an earlier test by 38 in VN."}, "notes": ["The spectrum is that of independent particles, without local fields or spin–orbit coupling. The free electrons' damping isn't calculated, but taken as 0.1 eV. The transitions between bands are smeared by 0.1 eV, and their lifetimes, which would smooth peaks and dips, are left out.", "A reflectance is a flat surface's at normal incidence, and the colour is that of its mirror reflection in daylight. They and ε are means over polarisations. The film is free-standing and has that mean ε, and the sunlight is AM1.5G. The sphere is far smaller than the wavelength, and a value for a range is a mean over photon energy. The dip is the lowest clear local minimum from 390 to 750 nm, and its place is only rough.", "r²SCAN puts the filled d bands of Ag too high, so any transitions from them begin too low, in a true metal by some tenths of an eV.", "The lowest plasmon is taken as the first energy at which ε₁ rises through zero with an ε₂ under 2, or under 5 if that zero is sharp. The strongest peak of energy loss can lie far higher. Over 8 eV ε₁ often grazes zero, so the plasmon can be many eV wide, and another zero could have counted. Its energy hasn't been tested against measurement."], "values": {"unscreened_plasma_energy_of_free_electrons_eV": 3.21, "least_unscreened_plasma_energy_over_polarisations_eV": 2.94, "polarisation_of_plasmon_and_onset": "along c", "lowest_plasmon_eV": 13.12, "interband_onset_eV": null, "reflectance_percent": {"450 nm": 53, "550 nm": 52, "633 nm": 48, "650 nm": 48}, "permittivity_at_633_nm": {"ε1": -0.94, "ε2": 18}, "dip_in_reflectance": {"wavelength_nm": 650, "reflectance_percent": 48}, "interband_ε2": {"0.5 eV": 62, "0.75 eV": 40, "1 eV": 26, "1.25 eV": 23, "1.5 eV": 19, "2 eV": 18, "3 eV": 8.9, "5 eV": 10}, "plasmonic_quality_−ε1/ε2_at_633_nm": 0.05, "colour_CIELAB": {"L*": 77, "a*": -4, "b*": 0, "C*": 4}, "sunlight_absorbed_by_an_opaque_piece_percent": 43, "daylight_through_a_10_nm_film_percent": 27, "width_of_hyperbolic_range_eV": 0.0, "absorption_of_a_small_sphere_in_water_um2_per_um3": {"400 to 700 nm": 20, "700 to 1350 nm": 7.7}, "mean_interband_ε2_from_800_to_2500_nm": 31}, "structure": {"cell": {"a": 6.733, "c": 4.326}, "sites": [["Sc", "4g", 0.1651, 0.6651, 0], ["Ag", "2b", 0, 0, 0.5], ["Al", "4h", 0.3636, 0.8636, 0.5]], "relaxed_in": "r²SCAN", "starting_structure": "a calculated one from the Alexandria database"}, "ground_state": {"method": "r²SCAN", "program": "dft", "energy_above_hull_meV_per_atom": 49, "magnetic_order": "none"}, "notes_on_the_results": {"notes": ["The free electrons' plasma energy is 3.21 eV (2.9 across c and 3.7 along c). The plasmon is given for light polarised along c, where the crystal conducts best. That polarisation's ε₁ first rises through zero at 1.85 eV, but with an ε₂ of 5.1 that is too damped to count as a plasmon. The lowest zero that is sharp, or has little loss, is the plasmon at 13.12 eV.", "Up to 8 eV, the mean ε₂ of the transitions between bands has a local peak of 12 at 5.4 eV. For light polarised along c, the ε₂ of the transitions between bands is already over 1 at 0.3 eV, the lowest energy that is looked at, so no onset is given. A clear window, in which it stays under 1 just above the plasmon, is looked for only where the plasmon lies under 5 eV.", "At 633 nm, by axis, ε is −2.5 + 25i across c and 2.2 + 5.4i along c. Depending on the polarisation, it reflects 59% across c and 26% along c, a contrast of 33 points.", "Between 0.5 and 5 eV, a small sphere of it in water absorbs with its most prominent peak at 3.28 eV, where its cross-section for each volume is 45 μm² per μm³ and ε is −1.9 + 5.9i for the polarisation that absorbs most. The sphere's plasmon needs ε₁ near −3.5 and a small ε₂.", "From 1.85 eV to 3.61 eV, ε₁ is negative for one polarisation and positive for another, and that is the widest of several such stretches. But to count as hyperbolic it has to be larger in size than ε₂ in both, and no such range is 0.05 eV wide. Within that stretch it comes nearest at 2.41 eV, where ε is −11 + 15i across c and 6.0 + 8.7i along c."]}, "run_times": {"this_property": ["r²SCAN single point with independent-particle optics (10 atoms, 300 k-points, 150-point k-mesh for the optics, 125 bands, k·p interpolation between the k-points): 63 s on 4 vCPUs (AMD EPYC)."]}}